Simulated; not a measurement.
{"formula": "La2CuTiSe5", "space_group": "Cmc2_1", "property": "relaxed structure and formation energy", "method": {"name": "r²SCAN", "program": "dft", "known_error": "On compounds other than oxides and halides in our tests, it missed measured formation enthalpies by 0.06 eV per atom and volumes by 1.6% on average. Its competing phases and elements may have used any of our builds. Put on one zero, their energies agreed within 0.13 meV per atom in nine of ten, but about one magnetic run in fifty ended in another state."}, "notes": ["A learned potential took the relaxation's first steps, and DFT finished it. No distortion of lower symmetry was looked for, except any that an order of spins or orbitals brings, so the crystal may be unstable against one.", "The hull is built from a list of measured and predicted phases of these elements, in the same method. Most of those were relaxed by a learned potential and then loosely by DFT, which in a few left the potential's cell as it was.", "In our tests the cohesive energies of 22 transition metals missed by 0.4 eV per atom on average, and a compound carries its elements' errors in proportion.", "A label such as La1 counts that element's sites, in the structure's order.", "Our list of phases has no other structure of this formula, so none was compared.", "Its gap is called direct or indirect in the zone of the magnetic cell, which is twice as large as the crystal's primitive cell and folds its bands.", "r²SCAN can choose the wrong magnetic order, or give one to a crystal that really has none."], "caution": "Some of these results are doubtful; see the notes after them.", "values": {"formation_energy_eV_per_atom": -1.721, "energy_above_hull_meV_per_atom": 16, "cohesive_energy_eV_per_atom": 4.95, "band_gap_eV": 0.78, "gap_is_direct": false, "least_direct_gap_eV": 0.87, "density_g_per_cm3": 6.17, "volume_Å3_per_atom": 23.46, "magnetic_order": "antiferromagnetic", "kind_of_order_is_decided_in_this_method": true, "net_moment_μB_per_formula_unit": 0.0, "dimensions_of_bonding": 3, "is_polar": true, "nearest_neighbours_Å": {"Cu–Se": 2.39, "Ti–Se": 2.47, "La–Se": 3.02}, "neighbours": {"La1": "8 Se at 3.04 to 3.38 Å", "La2": "8 Se at 3.02 to 3.40 Å and 1 Ti at 3.71 Å", "Cu": "4 Se (1 at 2.39, 2 at 2.40 and 1 at 2.41 Å) and 2 Ti at 3.02 Å [CuSe₄ tetrahedron, angles 97 to 116°]", "Ti": "6 Se at 2.47 to 2.75 Å, 2 Cu at 3.02 Å and 1 La at 3.71 Å [TiSe₆ octahedron, uneven bonds, angles 82 to 99°]", "Se1": "2 Cu at 2.40 Å, 1 Ti at 2.47 Å and 2 La at 3.38 and 3.40 Å", "Se2": "2 Ti at 2.71 Å (97° apart) and 3 La (2 at 3.06 and 1 at 3.07 Å)", "Se3": "1 Cu at 2.41 Å, 2 Ti at 2.72 Å and 3 La (1 at 3.15 and 2 at 3.16 Å)", "Se4": "1 Ti at 2.75 Å and 4 La (2 at 3.10 and 2 at 3.13 Å)", "Se5": "1 Cu at 2.39 Å and 4 La (2 at 3.02 and 2 at 3.04 Å)"}, "shortest_distances_of_other_pairs_Å": {"La–Cu": 3.7}, "lowest_mixture_of_other_formulas": [{"formula": "La2Se3", "space_group": "Pnma", "share_of_atoms": 0.556, "formation_energy_eV_per_atom": -2.348, "structure_is_by_analogy": true}, {"formula": "TiSe2", "space_group": "P-3m1", "share_of_atoms": 0.333, "formation_energy_eV_per_atom": -1.297, "structure_is_from": "the Materials Project"}, {"formula": "Cu", "share_of_atoms": 0.111}], "energy_above_that_mixture_meV_per_atom": 16}, "structure": {"cell": {"a": 4.068, "b": 17.405, "c": 11.926}, "sites": [["La", "4a", 0, 0.1169, 0], ["La", "4a", 0, 0.1266, 0.3851], ["Cu", "4a", 0, 0.4303, 0.2499], ["Ti", "4a", 0, 0.1893, 0.6825], ["Se", "4a", 0, 0.0493, 0.6468], ["Se", "4a", 0, 0.2919, 0.0348], ["Se", "4a", 0, 0.3038, 0.333], ["Se", "4a", 0, 0.3475, 0.6894], ["Se", "4a", 0, 0.499, 0.9215]], "relaxed_in": "r²SCAN", "before_relaxation": {"source": "a calculated one from the Alexandria database", "space_group": "Cmc2_1", "cell": {"a": 4.072, "b": 17.49, "c": 11.875}, "sites": [["La", "4a", 0, 0.1183, 0], ["La", "4a", 0, 0.1258, 0.3853], ["Cu", "4a", 0, 0.4295, 0.2525], ["Ti", "4a", 0, 0.1882, 0.6844], ["Se", "4a", 0, 0.0486, 0.6472], ["Se", "4a", 0, 0.2928, 0.0368], ["Se", "4a", 0, 0.3021, 0.3335], ["Se", "4a", 0, 0.3469, 0.69], ["Se", "4a", 0, 0.4991, 0.9256]]}}, "notes_on_the_results": {"notes": ["Through its 8 Se, La1 shares faces with 3 La, edges with 3 La, 2 Cu and 3 Ti, and corners with 4 La, 2 Cu and 3 Ti. Through its 8 Se, La2 shares faces with 3 La and 1 Ti, edges with 3 La and 2 Ti, and corners with 4 La, 5 Cu and 2 Ti. Through its 4 Se, Cu shares edges with 2 La and 2 Ti, and corners with 7 La and 2 Cu (Cu–Se–Cu 116°). Through its 6 Se, Ti shares a face with 1 La, edges with 5 La, 2 Cu and 2 Ti, and corners with 5 La.", "The formation energy is relative to double hcp La, fcc Cu, ω-Ti (lower in r²SCAN than its usual form) and trigonal Se.", "Without a U, the gap in r²SCAN of a compound with moments on an open d shell can be several times too narrow."]}, "run_times": {"relaxation_and_ground_state": ["The learned potential PET-MAD, first guess at the structure, which DFT may not use (18 atoms): 15 s on 4 vCPUs (AMD EPYC).", "r²SCAN single point, 4 runs (18 atoms): from 37 s (48 k-points, light settings) to 79 s (48 k-points, spin-polarised, light settings) on 4 vCPUs (Intel Xeon), summing to 4.1 min.", "r²SCAN single point, 11 runs (spin-polarised): from 17 s (18 atoms, 48 k-points, light settings) to 75 s (36 atoms, 72 k-points) on 16 vCPUs (AMD EPYC), summing to 5.7 min.", "r²SCAN relaxation, 2 runs (spin-polarised, 7 steps): 40 s (18 atoms, 81 k-points) and 87 s (36 atoms, 24 k-points) on 16 vCPUs (AMD EPYC).", "r²SCAN single point with band energies, 2 runs (36 atoms, 72 k-points, spin-polarised): 3.1 min (bands at 54 k-points) and 4.4 min (bands at 86 k-points) on 16 vCPUs (AMD EPYC).", "Together these used 4.4 vCPU-hours."]}}